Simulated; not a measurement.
{"formula": "Na2BaMg(PO4)2", "space_group": "P-3", "property": "surface energy and band edges", "of": {"face": "(1 0 -1 0)", "termination": "O, with NaPO at 1.42 Å beneath it as cut"}, "method": {"name": "r²SCAN on a slab, with HSE06 for the band edges that are marked so", "program": "dft", "known_error": "In our tests on ten faces, ionisation energies were on average 0.4 eV off in HSE06 and 0.8 in r²SCAN, and up to 1.1 and 1.7 too low (MgO), and seven faces' affinities 0.3 and 0.4 eV off on average, and up to 0.9 and 1.2; the surface energy is untested."}, "notes": ["The band edges are the crystal's own, and leave out the face's states in the gap.", "The cut isn't flat, but goes round some atoms.", "The cut breaks 21.7 Na–O (2.39 to 2.92 Å), 10.8 Ba–O (2.79 to 3.06 Å) and 5.4 Mg–O (2.07 Å) bonds per nm², for the two new faces together.", "The slab is bare and stoichiometric. A learned potential (PET-OMat) chose its cut and starting positions, from which r²SCAN relaxed it, with its middle held. A reconstruction may have been missed.", "The remaining notes are on the crystal's structure and ground state.", "The gap in r²SCAN is typically 20 to 30% too narrow, by our tests."], "caution": "Some of these results are doubtful; see the notes after them.", "structure": {"cell": {"a": 5.299, "c": 6.966}, "sites": [["Na", "2d", "1/3", "2/3", 0.3203], ["Ba", "1a", 0, 0, 0], ["Mg", "1b", 0, 0, 0.5], ["P", "2d", "1/3", "2/3", 0.7563], ["O", "2d", "1/3", "2/3", 0.9754], ["O", "6g", 0.1282, 0.3565, 0.678]], "relaxed_in": "r²SCAN", "starting_structure": "a measured one from the Crystallography Open Database", "slab": {"atoms": 70, "thickness_A": 22.9, "surface_cell": {"a": 5.3, "b": 6.97, "gamma": 90.0}}}, "values": {"surface_energy_J_per_m2": 1.06, "ionisation_energy_eV": 7.26, "electron_affinity_eV": 1.19, "ionisation_energy_hse06_eV": 8.08, "electron_affinity_hse06_eV": 0.99, "gap_at_face_eV": 4.07, "filled_surface_states_above_valence_top_eV": 0.95, "empty_surface_states_below_conduction_bottom_eV": 1.04, "tensile_surface_stress_averaged_over_directions_N_per_m": 0.7, "outer_atoms_move_out_from_slab_middle_A": {"O": -0.33}}, "ground_state": {"method": "r²SCAN", "program": "dft", "energy_above_hull_meV_per_atom": 0, "magnetic_order": "none"}, "notes_on_the_results": {"notes": ["The gap is wider than any in our tests, so the band edges may be off by more than in those.", "The surface stress isn't converged with thickness: a thinner slab gives 0.2 N/m.", "Another cut of this face gives 1.06 J/m²."]}, "run_times": {"this_property": ["The learned potential PET-OMat, first guess at the structure, which DFT may not use (14 atoms): 11 s on 4 vCPUs (AMD EPYC).", "The learned potential PET-OMat, screening and relaxations of candidate slabs, 3 runs (at most 128 atoms): from 2.6 min (1 face) to 13 min (13 faces) on 16 vCPUs (AMD EPYC), summing to 19 min.", "r²SCAN relaxation in a fixed cell, 8 runs (cell with vacuum): from 28 s (56 atoms, 8 k-points, 6 steps) to 1.7 min (140 atoms, 6 k-points, 8 steps) on 16 vCPUs, summing to 6.7 min.", "r²SCAN single point, 14 runs: from 5 s (28 atoms, 36 k-points) to 50 s (140 atoms, 6 k-points, cell with vacuum) on 16 vCPUs (AMD EPYC), summing to 5.1 min.", "r²SCAN single point, 2 runs (14 atoms, 72 k-points): 10 to 11 s each on 4 vCPUs (AMD EPYC).", "r²SCAN single point with band energies, 4 runs (cell with vacuum): from 59 s (70 atoms, 12 k-points, bands at 29 k-points) to 2.0 min (140 atoms, 6 k-points, bands at 17 k-points) on 16 vCPUs (AMD EPYC), summing to 5.5 min.", "r²SCAN single point with band energies, 2 runs (14 atoms, bands at 1 k-point): 7 s (36 k-points) and 7 s (48 k-points) on 4 vCPUs (AMD EPYC).", "HSE06 single point with band energies (14 atoms, 36 k-points, bands at 3 k-points): 14 s on 16 vCPUs (AMD EPYC).", "HSE06 single point, 4 runs (cell with vacuum): from 34 s (42 atoms, 6 k-points) to 1.7 min (56 atoms, 6 k-points) on 16 vCPUs (AMD EPYC), summing to 4.8 min.", "Together these used 11 vCPU-hours.", "These runs were for 4 cuts of its faces together."]}}